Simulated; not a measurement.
{"formula": "Y3Au2In9", "space_group": "Immm", "property": "relaxed structure and formation energy", "method": {"name": "r²SCAN", "program": "dft", "known_error": "On alloys and other crystals with few anions or none in our tests, it missed measured formation enthalpies by 0.05 eV per atom and volumes by 1.5% on average. Its competing phases and elements may have used any of our builds. Put on one zero, their energies agreed within 0.13 meV per atom in nine of ten, but about one magnetic run in fifty ended in another state."}, "notes": ["The values with spin–orbit coupling rest on a further run, with no atom moved. All the others leave it out.", "The hull is built from a list of measured and predicted phases of these elements, in the same method. Most of those were relaxed by a learned potential and then loosely by DFT, which in a few left the potential's cell as it was.", "In our tests the cohesive energies of 22 transition metals missed by 0.4 eV per atom on average, and a compound carries its elements' errors in proportion.", "The states at the Fermi level are averaged over about 0.1 eV.", "A label such as Y1 counts that element's sites, in the structure's order.", "The formation energy is relative to hcp Y (ferromagnetic in r²SCAN, unlike the real metal; the moments lower that metal by about 40 meV per Y atom), fcc Au and tetragonal In.", "Our list of phases has no other structure of this formula, so none was compared."], "values": {"formation_energy_eV_per_atom": -0.455, "energy_above_hull_meV_per_atom": 100, "cohesive_energy_eV_per_atom": 3.37, "band_gap_eV": 0.0, "states_at_fermi_level_per_eV_per_atom": 0.3, "unenhanced_sommerfeld_coefficient_mJ_per_K2_per_mol_of_atoms": 0.71, "density_g_per_cm3": 8.35, "volume_Å3_per_atom": 24.07, "magnetic_order": "none", "formation_energy_with_spin_orbit_eV_per_atom": -0.463, "band_gap_with_spin_orbit_eV": 0.0, "states_at_fermi_level_with_spin_orbit_per_eV_per_atom": 0.3, "dimensions_of_bonding": 3, "is_polar": false, "nearest_neighbours_Å": {"In–In": 2.83, "Au–In": 2.89, "Y–Au": 3.19, "Y–In": 3.25}, "neighbours": {"Y1": "12 In (8 at 3.31 and 4 at 3.72 Å)", "Y2": "2 Au at 3.19 Å and 12 In (10 at 3.25 to 3.44 and 2 at 4.03 Å)", "Au": "8 In (4 at 2.89, 2 at 2.92 and 2 at 3.13 Å) and 2 Y at 3.19 Å", "In1": "4 In at 3.05 Å, 4 Au at 3.13 Å and 4 Y at 3.25 Å [cuboctahedron]", "In2": "2 Au at 2.89 Å, 4 In (2 at 2.93, 1 at 2.95 and 1 at 3.05 Å) and 4 Y (2 at 3.41, 1 at 3.72 and 1 at 4.03 Å) [3 more In at 3.54 to 3.79 Å]", "In3": "4 In (1 at 2.83, 2 at 2.93 and 1 at 2.95 Å), 1 Au at 2.92 Å and 4 Y (2 at 3.31 and 2 at 3.44 Å)"}, "lowest_mixture_of_other_formulas": [{"formula": "YIn3", "space_group": "Pm-3m", "share_of_atoms": 0.571, "formation_energy_eV_per_atom": -0.528, "structure_is_from": "the Materials Project"}, {"formula": "AuIn2", "space_group": "Fm-3m", "share_of_atoms": 0.214, "formation_energy_eV_per_atom": -0.312, "structure_is_from": "the Materials Project"}, {"formula": "YAuIn", "space_group": "P-62m", "share_of_atoms": 0.214, "formation_energy_eV_per_atom": -0.868, "structure_is_from": "the Materials Project"}], "energy_above_that_mixture_meV_per_atom": 100}, "structure": {"cell": {"a": 4.521, "b": 11.507, "c": 12.956}, "sites": [["Y", "2a", 0, 0, 0], ["Y", "4i", 0, 0, 0.3193], ["Au", "4h", 0, 0.1883, 0.5], ["In", "2d", 0.5, 0, 0.5], ["In", "8l", 0, 0.284, 0.1367], ["In", "8l", 0, 0.3771, 0.3488]], "relaxed_in": "r²SCAN", "before_relaxation": {"source": "a guess, made by putting other elements into a known structure and scaling its cell", "space_group": "Immm", "cell": {"a": 4.581, "b": 10.971, "c": 13.201}, "sites": [["Y", "2a", 0, 0, 0], ["Y", "4i", 0, 0, 0.3117], ["Au", "4h", 0, 0.2119, 0.5], ["In", "2d", 0.5, 0, 0.5], ["In", "8l", 0, 0.2788, 0.134], ["In", "8l", 0, 0.3741, 0.3385]]}}, "notes_on_the_results": {"notes": ["DFT reaches this structure both by itself and after a learned potential has taken the relaxation's first steps. No distortion of lower symmetry was looked for, except any that an order of spins or orbitals brings, so the crystal may be unstable against one.", "No lower state came from starting with parallel or opposed spins."]}, "run_times": {"relaxation_and_ground_state": ["The learned potential PET-MAD, first guess at the structure, which DFT may not use (14 atoms): 9 s on 4 vCPUs (AMD EPYC).", "r²SCAN single point, 8 runs (14 atoms): from 21 s (96 k-points, light settings) to 58 s (96 k-points, spin-polarised, light settings) on 4 vCPUs (Intel Xeon), summing to 5.3 min.", "r²SCAN single point, 5 runs: from 11 s (14 atoms, 288 k-points) to 32 s (28 atoms, 48 k-points, spin-polarised, light settings) on 16 vCPUs, summing to 1.7 min.", "r²SCAN relaxation, 3 runs (14 atoms): from 10 s (135 k-points, 5 steps) to 17 s (48 k-points, 5 steps) on 16 vCPUs, summing to 40 s.", "r²SCAN single point with band energies (14 atoms, 135 k-points, bands at 114 k-points): 32 s on 16 vCPUs (Intel Xeon).", "r²SCAN single point with density of states (14 atoms, 81 k-points, 648-point k-mesh for the density of states): 10 s on 16 vCPUs (AMD EPYC).", "r²SCAN+SOC single point with density of states (14 atoms, 81 k-points, 648-point k-mesh for the density of states): 58 s on 16 vCPUs (Intel Xeon).", "Together these used 86 vCPU-minutes."]}}